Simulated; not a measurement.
{"formula": "MgMnTe4", "space_group": "P2_1/c", "property": "band gap and magnetic moments under pressure", "method": {"name": "r²SCAN+rVV10, from cells of slightly less and more volume with the shape and atoms relaxed, at 0 K", "program": "dft", "known_error": "In our tests of r²SCAN on nine mostly stiff crystals without moments, the gap's dE/d ln V was on average 1.0 eV from the measured one and its dE/dP 7 meV per GPa, though a soft crystal's error per GPa can be many times that, and those tests say nothing of a magnet's slopes."}, "notes": ["The slopes leave out spin–orbit coupling, which can change them.", "The remaining notes are on the crystal's structure and ground state.", "Without a U, the gap in r²SCAN+rVV10 of a compound with moments on an open d shell can be several times too narrow.", "r²SCAN+rVV10 can choose the wrong magnetic order, or give one to a crystal that really has none."], "values": {"gap_slope_with_pressure_meV_per_GPa": -84.5, "gap_slope_with_log_volume_eV": 3.79, "least_direct_gap_slope_with_log_volume_eV": 3.22, "log_moment_slope_with_log_volume": 0.19, "hydrostatic_bulk_modulus_GPa": 44.8}, "structure": {"cell": {"a": 6.989, "b": 6.975, "c": 6.969, "beta": 89.81}, "sites": [["Mg", "2a", 0, 0, 0], ["Mn", "2d", 0.5, 0, 0.5], ["Te", "4e", 0.1191, 0.1113, 0.3875], ["Te", "4e", 0.391, 0.6179, 0.3831]], "relaxed_in": "r²SCAN+rVV10", "starting_structure": "a calculated one from the Materials Project"}, "ground_state": {"method": "r²SCAN+rVV10", "program": "dft", "energy_above_hull_meV_per_atom": 6, "band_gap_eV": 0.5, "band_gap_with_spin_orbit_eV": 0.48, "magnetic_order": "antiferromagnetic"}, "notes_on_the_results": {"notes": ["With 2% less and more volume (steps of 0.02 in ln V), and the shape and atoms relaxed, in the same magnetic order, the pressure changes by +0.93 and −0.86 GPa, which is a bulk modulus of 44.8 GPa. Each 1% of volume changes a by 0.33%, b by 0.33% and c by 0.33%, and the angles too.", "The r²SCAN+rVV10 gap changes by −77 meV when squeezed and by +74 meV when stretched, so dE/d ln V is 3.79 eV and dE/dP is −84.5 meV per GPa.", "The least direct gap changes by −66 meV when squeezed and by +63 meV when stretched, so its dE/d ln V is 3.22 eV and its dE/dP is −71.8 meV per GPa.", "The integral of the spin density's size, which is 0.80 μB per atom, changes by −0.40% when squeezed and by +0.37% when stretched, so d ln m/d ln V is 0.19."]}, "run_times": {"this_property": ["r²SCAN+rVV10 relaxation in a fixed cell, 7 runs (12 atoms, 108 k-points, spin-polarised): from 21 s (1 step) to 54 s (3 steps) on 16 vCPUs (AMD EPYC), summing to 4.7 min.", "r²SCAN+rVV10 single point with band energies, 3 runs (12 atoms, 108 k-points, spin-polarised): from 26 s (bands at 45 k-points) to 37 s (bands at 77 k-points) on 16 vCPUs (AMD EPYC), summing to 96 s.", "Together these used 1.7 vCPU-hours."]}}